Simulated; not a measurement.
{"formula": "NbS4", "space_group": "C2/c", "property": "point defect", "of": {"defect": "interstitial H"}, "method": {"name": "r²SCAN+rVV10 supercell at one k-point, searched from several starting structures in PBEsol, corrected for its size, and set against HSE06's band edges", "program": "VASP 6.6.1, with our DFT code for the band edges and the permittivity, and pydefect 0.10.1 for the correction", "known_error": "Hydrogen's levels were 0.07 eV from measured ones on average in eight semiconductors; formation energies were 0.5 eV off for Schottky and Frenkel pairs, nearly all in halides, and a like calculation of neutral oxygen vacancies was 0.8 eV off."}, "notes": ["Charges from +1 to −1 were calculated, in a supercell of 60 atoms whose images lie 10.5 Å apart. There, at one mean-value k-point, away from Γ, VASP relaxed 14 defect structures with PBEsol, and then, with r²SCAN+rVV10, the best at each charge that the defect held. A relaxation stops, often at its first step in the second functional, once it is predicted to gain under 4 meV more in the first or 8 meV in the second, and that gain is counted. One that runs out of steps may have up to 50 meV left. The size correction (after Kumagai and Oba) uses a static permittivity of 5.1 to 11.8 by axis.", "H₂ is taken as no richer than at 1000 K and 1 bar, and all else is at 0 K. Steam and hydrogen's other gaseous compounds are counted only as solids at 0 K, so in a crystal that hydrogen reduces easily the true formation energy is higher.", "Only its likeliest places were calculated, so a lower one may have been missed. Only the nearest neighbours are listed, so longer bonds may be left out."], "caution": "The crystal's structure or ground state is in some doubt; see the notes after the results.", "values": {"host_band_gap_eV": 1.61, "stable_charges": [0, -1], "transition_levels": [{"charges": "0/-1", "above_valence_band_eV": 0.24, "below_conduction_band_eV": 1.37, "kind": "shallow acceptor"}], "formation_energy_with_fermi_level_at_valence_band_top_eV": {"+1": 1.48, "0": 1.38, "-1": 1.62}, "formation_energy_with_fermi_level_in_mid_gap_eV": 0.81, "growth_for_these_energies": {"favours_the_defect": "most", "chemical_potentials_from_elements_at_0_K_eV": {"H": -0.71}, "in_equilibrium_with": ["H₂ gas at 1000 K and 1 bar"]}}, "structure": {"cell": {"a": 13.261, "b": 10.491, "c": 7.012, "beta": 112.78}, "sites": [["Nb", "8f", 0.133, 0.2516, 0.3828], ["S", "8f", 0.0114, 0.1539, 0.019], ["S", "8f", 0.03, 0.3488, 0.0361], ["S", "8f", 0.2265, 0.3099, 0.7564], ["S", "8f", 0.2474, 0.4407, 0.5558]], "relaxed_in": "r²SCAN+rVV10", "starting_structure": "a guess, made by putting other elements into another crystal's structure, and relaxing or resizing it with learned potentials"}, "ground_state": {"method": "r²SCAN+rVV10", "program": "our DFT code", "energy_above_hull_meV_per_atom": 16, "magnetic_order": "none"}, "notes_on_the_results": {"notes": ["Aligned by the mean electrostatic potential, HSE06's valence-band top lies 0.29 eV below r²SCAN+rVV10's, and its conduction-band bottom 0.22 eV above r²SCAN+rVV10's, whose gap is 1.10 eV with the supercell's settings. Unless it is said below, a deep level stays put while those edges move, so its depth changes by that edge's shift.", "The level (0/−1) is shallow: no deeper state of its hole was found by a search that began in PBEsol, and a hydrogen-like model with a calculated band mass of 0.85 free-electron masses binds it by roughly 0.24 eV. No positive state was found to be stable in the gap (though +1 misses by only 0.10 eV).", "At a charge of −1, it has 1 S at 1.35 Å.", "At a charge of +1 it or the atoms near it can rearrange, but the best such structure that was found misses being stable by 0.10 eV where it comes nearest: it has 1 S at 1.50 Å.", "The remaining notes are on the crystal's structure and ground state.", "Learned potentials relaxed some other structures of this formula and put them higher, and DFT didn't calculate them, so one may still be lower.", "At its size, the gap in r²SCAN+rVV10 is typically 20 to 40% too narrow, by our tests, and can be under half the real one."]}, "run_times": {"this_property": ["Our DFT code, r²SCAN single point (20 atoms, 24 k-points): 9 s on 4 vCPUs (AMD EPYC).", "Our DFT code, r²SCAN single point (20 atoms, 96 k-points): 10 s on 16 vCPUs (AMD EPYC).", "Our DFT code, r²SCAN single point with band energies, 2 runs (20 atoms, 24 k-points): 12 s (bands at 68 k-points) and 13 s (bands at 54 k-points) on 16 vCPUs (AMD EPYC).", "Our DFT code, r²SCAN single point with band energies, 2 runs (20 atoms): 16 s (24 k-points, bands at 15 k-points) and 16 s (45 k-points, bands at 4 k-points) on 4 vCPUs (AMD EPYC).", "Our DFT code, HSE06 single point with band energies (20 atoms, 36 k-points, bands at 5 k-points): 2.7 min on 32 vCPUs (AMD EPYC).", "Our DFT code, r²SCAN DFPT Γ-point phonons, permittivity and Born charges with their ground state (20 atoms, 60 k-points, further k-points of its own for the field's response): 2.2 min on 16 vCPUs (AMD EPYC).", "pydefect, finite-size charge corrections, 14 runs: 2 to 4 s each on 4 vCPUs, summing to 45 s.", "Its runs, timed or not, include those on the perfect crystal, and any on an element, but not those behind its hull of competing phases."]}}